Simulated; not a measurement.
{"formula": "Na3Bi2NpS6", "space_group": "C2/m", "property": "altermagnetism and spin splitting", "method": {"name": "r²SCAN", "program": "dft", "known_error": "Its classing of a given order agreed with a second analysis for all 137 antiferromagnets in our tests, so it is as sure as the calculated order and structure."}, "notes": ["These values belong to the calculated collinear order, which may well not be the real one, and another order would have others.", "The values leave out spin–orbit coupling.", "The remaining notes are on the crystal's structure and ground state.", "A partly filled 5f shell has several states in r²SCAN, and a calculation can end in one that is up to 0.1 eV per atom above the lowest, with another gap and another ranking of the magnetic orders.", "The moments on neptunium are the spins alone, without the orbital moment, which opposes the spin and is usually as large or larger. The real moments on neptunium, and their order, may be quite different, or they may vanish.", "r²SCAN puts the filled 5f levels of neptunium too high and the empty ones too low, so the real gap may be much wider than r²SCAN's.", "The ground state's two gaps alone don't show whether spin–orbit coupling has inverted the bands.", "With spin–orbit coupling a gap in r²SCAN is usually too narrow, unless the bands are inverted, so it needn't be nearer the real one than the gap without.", "r²SCAN can choose the wrong magnetic order, or give one to a crystal that really has none."], "caution": "The crystal's structure or ground state is in some doubt; see the notes after the results.", "values": {"is_altermagnet": false, "largest_spin_moment_within_a_sphere_μB": 3.66}, "structure": {"cell": {"a": 7.035, "b": 12.183, "c": 7.113, "beta": 109.21}, "sites": [["Na", "2a", 0, 0, 0], ["Na", "4g", 0, 0.33, 0], ["Bi", "4h", 0, 0.1664, 0.5], ["Np", "2d", 0, 0.5, 0.5], ["S", "4i", 0.2469, 0, 0.7381], ["S", "8j", 0.2452, 0.3339, 0.7374]], "relaxed_in": "r²SCAN", "starting_structure": "a calculated one from the Alexandria database"}, "ground_state": {"method": "r²SCAN", "program": "dft", "energy_above_hull_meV_per_atom": 2, "magnetic_order": "antiferromagnetic", "kind_of_order_is_decided_in_this_method": false}, "notes_on_the_results": {"notes": ["In the calculated order, spins are opposed in 2/3 of the Np–Np pairs at 7.03 Å and in none at 7.11 Å. The real crystal's pattern can be another.", "It isn't an altermagnet, since a translation takes one spin's atoms to the other's, which makes the two spins' bands the same at every k-point. None of the orders that were searched is one.", "The remaining notes are on the crystal's structure and ground state.", "Its orders lie further apart than couplings of spins could put them, mostly by their fillings of the 5f orbitals, so the order is in doubt."]}}